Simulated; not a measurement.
{"formula": "WMoSe4", "space_group": "Cmm2", "property": "point defect", "of": {"defect": "Se on Mo's site"}, "method": {"name": "HSE06 supercell at one k-point, with the atoms held where r²SCAN+rVV10 left them after a search in PBEsol, and corrected for its size", "program": "VASP 6.6.1, with our DFT code for the band gap and the permittivities, and pydefect 0.10.1 for the correction", "known_error": "This sort of defect wasn't checked systematically, but donors' levels deeper than 0.1 eV were 0.3 eV from measured ones on average, and anion vacancies' 0.5 eV."}, "notes": ["Charges from +2 to −4 were calculated, in a supercell of 48 atoms whose images lie 10.1 Å apart. There, at one mean-value k-point, away from Γ, VASP relaxed 26 defect structures with PBEsol, and then, with r²SCAN+rVV10, the best at each charge that the defect held. A relaxation stops, often at its first step in the second functional, once it is predicted to gain under 4 meV more in the first or 8 meV in the second, and that gain is counted. One that runs out of steps may have up to 50 meV left. The size correction (after Kumagai and Oba) uses a static permittivity of 6.2 to 15.4 by axis.", "Only the nearest neighbours are listed, so longer bonds may be left out."], "caution": "Some of these results are doubtful; see the notes after them.", "values": {"host_band_gap_eV": 1.5, "stable_charges": [1, 0, -1, -2], "transition_levels": [{"charges": "+1/0", "above_valence_band_eV": 0.3, "below_conduction_band_eV": 1.2}, {"charges": "0/-1", "above_valence_band_eV": 0.71, "below_conduction_band_eV": 0.79}, {"charges": "-1/-2", "above_valence_band_eV": 1.36, "below_conduction_band_eV": 0.14}]}, "structure": {"cell": {"a": 3.311, "b": 13.329, "c": 5.713}, "sites": [["W", "2a", 0, 0, 0], ["Mo", "2b", 0, 0.5, 0.4978], ["Se", "4e", 0, 0.1247, 0.3323], ["Se", "4e", 0, 0.3756, 0.8327]], "relaxed_in": "r²SCAN+rVV10", "starting_structure": "a calculated one from the Open Quantum Materials Database"}, "ground_state": {"method": "r²SCAN+rVV10", "program": "our DFT code", "energy_above_hull_meV_per_atom": 6, "magnetic_order": "none"}, "notes_on_the_results": {"notes": ["VASP then ran HSE06 on five of the defect's structures and on the perfect cell, with the atoms held. Those are the states that were stable in r²SCAN or might become so, and the hybrid hasn't tested any other charge. The valence-band top is the perfect cell's highest level, moved by r²SCAN's step from its k-point to the true top, and the gap of 1.5 eV is HSE06's by our DFT code. These values leave out spin–orbit coupling, which narrows the ground state's gap by 0.04 eV.", "As the Fermi level rises through the gap, the defect's charge goes from +1 to 0, then −1, then −2. (+1/0) lies 0.30 eV above the valence-band top and 1.20 eV below the conduction-band bottom. (0/−1) lies 0.71 eV above the valence-band top and 0.79 eV below the conduction-band bottom. (−1/−2) lies 1.36 eV above the valence-band top and 0.14 eV below the conduction-band bottom.", "Counting from the valence-band top, the study from r²SCAN+rVV10's energies, in the same gap, has (0/−1) at 0.72 eV; (−1/−2) at 1.26 eV.", "At a charge of +1, with one unpaired electron and 59% of the atoms' spin on one Mo and two W, it has 4 Se at 2.53 Å, 1 Mo at 2.77 Å and 1 W at 2.81 Å, where Mo had 6 Se at 2.53 Å (of which 2 Se are now 3.19 Å away), and lies 0.7 Å off the site. At a charge of 0, it has 4 Se at 2.53 Å, 1 Mo at 2.76 Å and 1 W at 2.78 Å, where Mo had 6 Se at 2.53 Å (of which 2 Se are now 3.17 to 3.20 Å away), and lies 0.8 Å off the site. At a charge of −1, with one unpaired electron and 57% of the atoms' spin on two Mo, it has 4 Se at 2.54 Å and 2 W at 2.80 Å, where Mo had 6 Se at 2.53 Å (of which 2 Se are now 3.14 Å away), and lies 0.7 Å off the site. At a charge of −2, it has 4 Se at 2.54 Å and 2 W at 2.82 Å, where Mo had 6 Se at 2.53 Å (of which 2 Se are now 3.12 Å away), and lies 0.6 Å off the site.", "That near the conduction-band bottom, and at so high a charge, (−1/−2) may not lie in the gap at all, given the error of the correction for the cell's size.", "The remaining notes are on the crystal's structure and ground state.", "Another structure of this formula, one from the Materials Project in space group P-6m2, lies 5 meV per atom below the crystal.", "At its size, the gap in r²SCAN+rVV10 is typically 20 to 40% too narrow, by our tests, and can be under half the real one."]}, "run_times": {"this_property": ["Our DFT code, r²SCAN single point, 2 runs (6 atoms): 8 s (80 k-points) and 12 s (360 k-points) on 4 vCPUs (AMD EPYC).", "Our DFT code, r²SCAN single point with band energies, 4 runs (6 atoms): from 9 s (80 k-points, bands at 10 k-points) to 15 s (80 k-points, bands at 100 k-points) on 4 vCPUs (AMD EPYC), summing to 47 s.", "Our DFT code, HSE06 single point with band energies (6 atoms, 144 k-points, bands at 4 k-points): 81 s on 16 vCPUs (AMD EPYC).", "Our DFT code, r²SCAN DFPT Γ-point phonons, permittivity and Born charges with their ground state (6 atoms, 144 k-points, further k-points of its own for the field's response): 37 s on 16 vCPUs (AMD EPYC).", "pydefect, finite-size charge corrections, 31 runs: 2 to 3 s each on 4 vCPUs, summing to 72 s.", "Its runs, timed or not, include those on the perfect crystal, and the semilocal search for the defect's structures."]}}